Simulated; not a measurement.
{"formula": "Np", "space_group": "Pnma", "property": "surface energy and work function", "of": {"face": "(0 0 1)", "termination": "Np, with Np at 0.45 Å and Np at 0.70 Å beneath it as cut"}, "method": {"name": "r²SCAN on a slab", "program": "dft", "known_error": "In our r²SCAN tests, work functions were 0.2 eV too low on average and up to 0.7 (37 faces of 16 crystals), and five elements' mean surface energies within 21% of measurement; compounds' are untested."}, "notes": ["The slab has no spin, so any moment that Np would take up at the face is left out.", "The surface stress is rough: in our test on one face of a metal, it went from 0.8 to 1.9 N/m with the mesh and the thickness.", "The cut breaks 52.5 Np–Np (2.45 to 3.56 Å) bonds per nm², for the two new faces together.", "The slab is bare and stoichiometric. A learned potential (PET-OMat) chose its cut and starting positions, from which r²SCAN relaxed it. A reconstruction may have been missed, and no other thickness was tried.", "The values leave out spin–orbit coupling.", "The remaining notes are on the crystal's structure and ground state.", "DFT can miss strong correlation in the 5f bands of neptunium, so the real states at the Fermi level may be quite different."], "caution": "The crystal's structure or ground state is in some doubt; see the notes after the results.", "structure": {"cell": {"a": 6.581, "b": 4.632, "c": 4.769}, "sites": [["Np", "4c", 0.0491, 0.25, 0.2234], ["Np", "4c", 0.319, 0.25, 0.8704]], "relaxed_in": "r²SCAN", "starting_structure": "a measured one from the Crystallography Open Database", "slab": {"atoms": 24, "thickness_A": 14.3, "surface_cell": {"a": 4.63, "b": 6.58, "gamma": 90.0}}}, "values": {"surface_energy_J_per_m2": 2.17, "work_function_eV": 3.55, "tensile_surface_stress_averaged_over_directions_N_per_m": 3.2, "outer_atoms_move_out_from_slab_middle_A": {"Np": -0.44}}, "ground_state": {"method": "r²SCAN", "program": "dft", "energy_above_hull_meV_per_atom": 0, "magnetic_order": "none"}, "notes_on_the_results": {"notes": ["The remaining notes are on the crystal's structure and ground state.", "Its volume ends 5% smaller than in the measured structure from which it began, which is beyond the usual error."]}, "run_times": {"this_property": ["The learned potential PET-OMat, first guess at the structure, which DFT may not use (8 atoms): 9 s on 4 vCPUs (AMD EPYC).", "The learned potential PET-OMat, screening and relaxations of candidate slabs, 4 runs (at most 112 atoms): from 28 s (1 face) to 3.0 min (13 faces) on 16 vCPUs (AMD EPYC), summing to 4.8 min.", "r²SCAN relaxation in a fixed cell, 4 runs (cell with vacuum): from 9.0 min (24 atoms, 48 k-points, 8 steps) to 39 min (32 atoms, 32 k-points, 10 steps) on 16 vCPUs (AMD EPYC), summing to 67 min.", "r²SCAN single point, 8 runs: from 49 s (8 atoms, 1,440 k-points) to 17 min (32 atoms, 72 k-points, cell with vacuum) on 16 vCPUs (AMD EPYC), summing to 35 min.", "Together these used 28 vCPU-hours.", "These runs were for 4 cuts of its faces together."]}}